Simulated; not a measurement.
{"formula": "Pd(IO3)2", "space_group": "Pbca", "property": "the gap, split-off energies, and Rashba and valley splittings of an insulator", "method": {"name": "a study of the band edges with spin–orbit coupling, starting from the crystal as relaxed in r²SCAN+rVV10", "program": "dft", "settings": {"functional": "r2SCAN"}, "run_in": "r²SCAN with spin–orbit coupling", "as_run": ["The DFT code calculated the crystal again in r²SCAN with spin–orbit coupling, self-consistently and with no atom moved."], "in_general": "The DFT code finds the band edges self-consistently with spin–orbit coupling, on the ground state's structure. A Rashba or other linear coefficient is half the slope at which the spins' branches part, from where time reversal joins them. In r²SCAN, split-off energies lie typically 5% under the measurements in Carrier and Wei (arXiv:cond-mat/0403409). One giant Rashba splitting matches Sakano's photoemission (arXiv:1205.3005). The gaps are too narrow. The DFT code gives the levels and spins. Our own scripts take their differences and slopes, and take the crystal field out of a split-off energy by Hopfield's model."}, "notes": ["The DFT code calculated the crystal again in r²SCAN with spin–orbit coupling, self-consistently and with no atom moved.", "The crystal has an inversion, which with time reversal keeps every level twofold, so no band's spins are split."], "structure": {"cell": {"a": 5.858, "b": 5.947, "c": 14.876}, "sites": [["Pd", "4a", 0, 0, 0], ["I", "8c", 0.0355, 0.076, 0.3482], ["O", "8c", 0.1178, 0.6764, 0.6054], ["O", "8c", 0.1849, -0.0138, 0.4495], ["O", "8c", 0.2429, 0.7216, 0.2853]], "relaxed_in": "r²SCAN+rVV10", "starting_structure": "a measured one from the Crystallography Open Database"}, "values": {"band_gap_with_spin–orbit_coupling_in_r²SCAN_in_eV": 1.34, "split-off_energy_of_the_valence_edge_in_r²SCAN_in_eV": null, "spin_splitting_at_the_valence_edge_in_r²SCAN_in_meV": 0, "linear_coefficient_of_the_valence_edge's_spin_splitting_in_r²SCAN_in_eV_Å": 0, "share_of_Rashba's_pattern_in_the_valence_edge's_spins_in_r²SCAN_in_%": 0, "share_of_the_valence_edge's_spins_on_one_axis_in_r²SCAN_in_%": null, "overall_share_of_the_valence_edge's_spins_on_one_axis_in_r²SCAN_in_%": null, "split-off_energy_of_the_conduction_edge_in_r²SCAN_in_eV": null, "spin_splitting_at_the_conduction_edge_in_r²SCAN_in_meV": 0, "linear_coefficient_of_the_conduction_edge's_spin_splitting_in_r²SCAN_in_eV_Å": 0, "share_of_Rashba's_pattern_in_the_conduction_edge's_spins_in_r²SCAN_in_%": 0, "share_of_the_conduction_edge's_spins_on_one_axis_in_r²SCAN_in_%": null, "overall_share_of_the_conduction_edge's_spins_on_one_axis_in_r²SCAN_in_%": null, "valley_splitting_of_the_valence_edge_in_r²SCAN_in_meV": 0}, "notes_on_the_results": {"notes": ["Band gap with the coupling: 1.34 eV, indirect, from the zone-boundary point k = (0.5, 0.5, 0.5) to a point near k = (0, 0.25, 0), against 1.38 eV without it. Here k is in the reciprocal axes of the conventional cell.", "Without the coupling, neither edge is a threefold level that lies clear of the other bands, so no split-off energy is given."]}, "run_times": {"this_calculation": ["r²SCAN single point (36 atoms, 18 k-points): 19 s on 4 vCPUs (AMD EPYC).", "r²SCAN single point (36 atoms, 80 k-points): 33 s on 16 vCPUs (Intel Xeon).", "r²SCAN single point with band energies, 3 runs (36 atoms, 18 k-points): from 10 s (bands at 10 k-points) to 27 s (bands at 50 k-points) on 16 vCPUs, summing to 51 s.", "r²SCAN+SOC single point with band energies (36 atoms, 18 k-points, with a search for the band edges over many further k-points): 87 s on 16 vCPUs (AMD EPYC).", "Together these used 47 vCPU-minutes."]}}